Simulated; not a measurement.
{"formula": "CuHgSeBr", "space_group": "Pmma", "property": "point defect", "of": {"defect": "Cu on Hg's site", "site": ["Hg", "2f", 0.25, 0.5, 0.7152]}, "method": {"name": "HSE06 supercell at one k-point, with the atoms held where r²SCAN+rVV10 left them after a search in PBEsol, and corrected for its size", "program": "VASP 6.6.1, with our DFT code for the band gap and the permittivities, and pydefect 0.10.1 for the correction"}, "notes": ["Charges from +1 to −3 were calculated, in a supercell of 48 atoms whose images lie 9.6 Å apart. There, at one mean-value k-point, away from Γ, VASP relaxed 19 defect structures with PBEsol, and then, with r²SCAN+rVV10, the best at each charge that the defect held. A relaxation stops, often at its first step in the second functional, once it is predicted to gain under 4 meV more in the first or 8 meV in the second, and that gain is counted. One that runs out of steps may have up to 50 meV left. The size correction (after Kumagai and Oba) uses a static permittivity of 9.1 to 13.5 by axis. Of two sites it is on the one that is lowest at a charge of −1, by 0.19 eV in PBEsol. Its other charges were started only there, and on another site its levels may differ.", "Where Cu has a partly filled d or f shell, its levels are less sure, since its structures and spins come from semilocal functionals, and a hybrid too can misplace such a shell.", "Only the nearest neighbours are listed, so longer bonds may be left out.", "The remaining notes are on the crystal's structure and ground state.", "r²SCAN binds monovalent Cu in halides too weakly against divalent Cu and the metal, by 0.3 to 0.5 eV for each Cu atom in our tests against measurement. So it makes the real CuCl, CuBr and CuI unstable, and halides with less Cu too stable.", "r²SCAN+rVV10 puts Cu's and Ag's filled d levels too high, so such a compound's gap is typically 0.6 to 1.1 eV too narrow, and can close."], "structure": {"cell": {"a": 9.883, "b": 4.264, "c": 9.631}, "sites": [["Cu", "4i", 0.1109, 0, 0.279], ["Hg", "2b", 0, 0.5, 0], ["Hg", "2f", 0.25, 0.5, 0.7152], ["Se", "4j", -0.004, 0.5, 0.7399], ["Br", "2e", 0.25, 0, 0.0486], ["Br", "2e", 0.25, 0, 0.4878]], "relaxed_in": "r²SCAN+rVV10", "starting_structure": "a measured one from the Crystallography Open Database"}, "values": {"host_band_gap_eV": 1.82, "stable_charges": [0, -1], "transition_levels": [{"charges": "0/-1", "above_valence_band_eV": 0.45, "below_conduction_band_eV": 1.36}]}, "ground_state": {"method": "r²SCAN+rVV10", "program": "our DFT code", "energy_above_hull_meV_per_atom": 23, "magnetic_order": "none"}, "notes_on_the_results": {"notes": ["VASP then ran HSE06 on four of the defect's structures and on the perfect cell, with the atoms held. Those are the states that were stable in r²SCAN or might become so, with any other spin that lay lowest in PBEsol but that neither of the two could hold, and the hybrid hasn't tested any other charge. The valence-band top is the perfect cell's highest level, moved by r²SCAN's step from its k-point to the true top, and the gap of 1.8 eV is HSE06's by our DFT code. These values leave out spin–orbit coupling, which hardly changes the ground state's gap.", "As the Fermi level rises through the gap, the defect's charge goes from 0 to −1. (0/−1) lies 0.45 eV above the valence-band top and 1.36 eV below the conduction-band bottom. No positive state was found to be stable in the gap.", "Counting from the valence-band top, the study from r²SCAN+rVV10's energies, in the same gap, has (0/−1) at 0.91 eV.", "At a charge of −1, it has 2 Se at 2.33 Å and 2 Br at 2.64 Å, where Hg had 2 Se at 2.52 Å and 2 Br at 3.06 Å, and lies 0.5 Å off the site. At a charge of 0, with one unpaired electron and 76% of the atoms' spin on five Cu and two Se, it has 2 Se at 2.35 Å and 2 Br at 2.53 to 2.58 Å, where Hg had 2 Se at 2.52 Å and 2 Br at 3.06 Å, and lies 0.7 Å off the site."], "on_the_method": {"known_error": "This sort of defect wasn't checked systematically, but donors' levels deeper than 0.1 eV were 0.3 eV from measured ones on average, and anion vacancies' 0.5 eV."}}, "run_times": {"this_property": ["Our DFT code, r²SCAN single point, 2 runs (16 atoms): 16 s (24 k-points) and 31 s (108 k-points) on 4 vCPUs (AMD EPYC).", "Our DFT code, r²SCAN single point with band energies (16 atoms, 72 k-points, bands at 81 k-points): 34 s on 16 vCPUs (AMD EPYC).", "Our DFT code, r²SCAN single point with band energies (16 atoms, 72 k-points, bands at 4 k-points): 26 s on 4 vCPUs (AMD EPYC).", "Our DFT code, HSE06 single point with band energies (16 atoms, 63 k-points, bands at 2 k-points): 2.1 min on 32 vCPUs (AMD EPYC).", "Our DFT code, r²SCAN single point with band energies (16 atoms, 63 k-points, bands at 4 k-points): 15 s on 4 vCPUs (AMD EPYC).", "Our DFT code, r²SCAN DFPT Γ-point phonons, permittivity and Born charges with their ground state (16 atoms, 72 k-points, further k-points of its own for the field's response): 3.1 min on 16 vCPUs (AMD EPYC).", "pydefect, finite-size charge corrections, 24 runs: 2 to 3 s each on 4 vCPUs (AMD EPYC), summing to 51 s.", "Its runs, timed or not, include those on the perfect crystal, and the semilocal search for the defect's structures."]}}